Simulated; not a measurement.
{"formula": "Ca2Bi2O2Se3", "space_group": "C2/m", "property": "effective masses", "method": {"name": "r²SCAN without spin–orbit coupling or phonons, as the bare bands' conductivity masses, averaged over each edge's carriers at 300 K", "program": "The DFT code and BoltzTraP2 26.3.1", "known_error": "Without spin–orbit coupling, masses in compounds of Tl, Pb, Bi, Po or At can be far off, and in our tests on two lead chalcogenides were about four times the measured ones or more."}, "notes": ["A carrier's mass is the harmonic mean over directions.", "The distance to the next band is the least at one k-point, among the states within 0.1 eV of the edge.", "Spin–orbit coupling on its heavy atoms can change the masses markedly.", "Coordinates of k are in the reciprocal axes of the conventional cell.", "The remaining notes are on the crystal's structure and ground state.", "Without spin–orbit coupling, the gap in r²SCAN of a compound of Pb, Bi or Po can be far wider than the real one, as it is in PbTe and Bi₂Te₃.", "With spin–orbit coupling a gap in r²SCAN is usually too narrow, so it needn't be nearer the real one than the gap without."], "caution": "Some of these results are doubtful; see the notes after them.", "structure": {"cell": {"a": 13.262, "b": 4.004, "c": 9.269, "beta": 122.46}, "sites": [["Ca", "4i", 0.1184, 0, 0.4036], ["Bi", "4i", 0.3062, 0, 0.8638], ["O", "4i", 0.3125, 0, 0.641], ["Se", "2a", 0, 0, 0], ["Se", "4i", 0.3776, 0, 0.2923]], "relaxed_in": "r²SCAN", "starting_structure": "a calculated one, made by putting other elements into a structure from the Materials Project or the Crystallography Open Database and relaxing it with the learned potential PET-OMat"}, "values": {"electron_mass_mₑ": 0.39, "electron_masses_by_direction_mₑ": {"at 8° from the normal to the bc plane": 0.2, "along b": 0.43, "at 8° from c": 2.1}, "electron_density_of_states_mass_mₑ": 0.87, "effective_density_of_conduction_states_at_300_K_per_cm3": 2e+19, "conduction_bottom_at": "near k = (1, 0.33, 0)", "distance_to_the_next_conduction_band_eV": 1.27, "hole_mass_mₑ": 0.37, "hole_masses_by_direction_mₑ": {"at 14° from the normal to the bc plane": 0.19, "along b": 0.46, "at 14° from c": 1.3}, "hole_density_of_states_mass_mₑ": 0.48, "effective_density_of_valence_states_at_300_K_per_cm3": 8.3e+18, "valence_top_at": "zone-boundary point k = (1, 0, 0)", "distance_to_the_next_valence_band_eV": 1.31}, "ground_state": {"method": "r²SCAN", "program": "dft", "energy_above_hull_meV_per_atom": 17, "magnetic_order": "none"}, "notes_on_the_results": {"notes": ["With spin–orbit coupling the conduction bottom is at Γ, so the electrons' masses may differ from these."]}, "run_times": {"this_property": ["r²SCAN single point with band energies, 2 runs (9 atoms, 48 k-points): 9 s (bands at 1 k-point) and 16 s (bands at 85 k-points) on 4 vCPUs (AMD EPYC).", "r²SCAN single point with band energies, 4 runs (9 atoms, 48 k-points): from 11 s (bands at 320 k-points) to 15 s (bands at 300 k-points) on 16 vCPUs (AMD EPYC), summing to 49 s.", "BoltzTraP2, band interpolation and Boltzmann transport (9 atoms, 2 bands, 611 irreducible k-points): 6 s on 4 vCPUs (AMD EPYC).", "Together these used 15 vCPU-minutes."]}}